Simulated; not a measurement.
{"formula": "Ge", "space_group": "P6_3/mmc", "property": "band gap under pressure", "method": {"name": "r²SCAN, from cells of slightly less and more volume with the shape and atoms relaxed, at 0 K", "program": "dft", "known_error": "In our tests of r²SCAN on nine mostly stiff crystals without moments, the gap's dE/d ln V was on average 1.0 eV from the measured one and its dE/dP 7 meV per GPa, though a soft crystal's error per GPa can be many times that."}, "caution": "The crystal's structure or ground state is in some doubt; see the notes after the results.", "values": {"gap_slope_with_pressure_meV_per_GPa": 39.9, "gap_slope_with_log_volume_eV": -2.84, "least_direct_gap_slope_with_log_volume_eV": -2.84, "hydrostatic_bulk_modulus_GPa": 71.0}, "measured": ["Measured on Ge (Fd-3m): bulk modulus 77 GPa (experimental reference value).", "Measured on Ge (Fd-3m): bulk modulus 75.2 GPa (single crystal, 298 K, from single-crystal stiffnesses).", "Measured on Ge (Fd-3m): bulk modulus 76 GPa (isotropic aggregate from single-crystal data).", "Measured on Ge (Fd-3m): pressure slope of the gap 50 meV/GPa (indirect).", "Measured on Ge (diamond, Fd-3m): pressure slope of the gap 50 meV/GPa (290 K)."], "structure": {"cell": {"a": 3.996, "c": 6.603}, "sites": [["Ge", "4f", "1/3", "2/3", 0.063]], "relaxed_in": "r²SCAN", "starting_structure": "a calculated one from the Materials Project"}, "ground_state": {"method": "r²SCAN", "program": "dft", "energy_above_hull_meV_per_atom": 16, "band_gap_eV": 0.1, "magnetic_order": "none"}, "notes_on_the_results": {"notes": ["With 1% less and more volume (steps of 0.01 in ln V), and the shape and atoms relaxed, the pressure changes by +0.73 and −0.69 GPa, which is a bulk modulus of 71.0 GPa. Each 1% of volume changes a by 0.34% and c by 0.32%.", "The r²SCAN gap changes by +29 meV when squeezed and by −28 meV when stretched, so dE/d ln V is −2.84 eV and dE/dP is 39.9 meV per GPa.", "The gap stays direct, so the least direct gap has nearly the same slope.", "The remaining notes are on the crystal's structure and ground state.", "Another structure of this formula, a measured one (COD 9011999) in space group Fd-3m, lies 15 meV per atom below the crystal.", "In r²SCAN, a gap as narrow as this crystal's is often half the real one, or less."]}, "run_times": {"this_property": ["r²SCAN relaxation in a fixed cell, 5 runs (4 atoms, 2,890 k-points): from 7 s (1 step) to 14 s (3 steps) on 16 vCPUs, summing to 46 s.", "r²SCAN single point with band energies, 2 runs (4 atoms): 3 s (320 k-points, bands at 128 k-points) and 5 s (600 k-points, bands at 188 k-points) on 4 vCPUs (AMD EPYC).", "Together these used 13 vCPU-minutes."]}}